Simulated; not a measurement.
{"formula": "PdPtAuZn", "space_group": "P4mm", "property": "relaxed structure and formation energy", "method": {"name": "r²SCAN", "program": "our DFT code", "known_error": "On alloys and other crystals with few anions or none in our tests, it missed measured formation enthalpies by 0.05 eV per atom and volumes by 1.5% on average. Its competing phases and elements may have used any of our builds. Put on one zero, their energies agreed within 0.13 meV per atom in nine of ten, but about one magnetic run in fifty ended in another state."}, "notes": ["A learned potential took the relaxation's first steps, and DFT finished it. No distortion of lower symmetry was looked for, except any that an order of spins or orbitals brings, so the crystal may be unstable against one.", "The values with spin–orbit coupling rest on a further run, with no atom moved. All the others leave it out. In our tests on six compounds, our DFT code and VASP differed by 0.01 eV per atom on average in the coupling's effect on the formation energy.", "The hull is built from a list of measured and predicted phases of these elements, in the same method. Most of those were relaxed by a learned potential and then loosely by DFT, which in a few left the potential's cell as it was.", "In our tests the cohesive energies of 22 transition metals missed by 0.4 eV per atom on average, and a compound carries its elements' errors in proportion.", "The states at the Fermi level are averaged over about 0.1 eV.", "The formation energy is relative to fcc Pd (ferromagnetic in r²SCAN, unlike the real metal; the moments lower that metal by about 10 meV per Pd atom), fcc Pt, fcc Au and hcp Zn.", "Our list of phases has no other structure of this formula, so none was compared."], "values": {"formation_energy_eV_per_atom": -0.354, "energy_above_hull_meV_per_atom": 25, "cohesive_energy_eV_per_atom": 4.02, "band_gap_eV": 0.0, "states_at_fermi_level_per_eV_per_atom": 0.3, "unenhanced_sommerfeld_coefficient_mJ_per_K2_per_mol_of_atoms": 0.72, "density_g_per_cm3": 15.46, "volume_Å3_per_atom": 15.14, "magnetic_order": "none", "formation_energy_with_spin_orbit_eV_per_atom": -0.341, "band_gap_with_spin_orbit_eV": 0.0, "states_at_fermi_level_with_spin_orbit_per_eV_per_atom": 0.32, "dimensions_of_bonding": 3, "is_polar": true, "nearest_neighbours_Å": {"Pd–Zn": 2.6, "Pt–Zn": 2.6, "Pd–Au": 2.84}, "neighbours": {"Pd": "4 Zn at 2.60 Å, 4 Au at 2.84 Å and 4 Pd at 2.91 Å", "Pt": "4 Zn at 2.60 Å, 4 Au at 2.88 Å and 4 Pt at 2.91 Å", "Au": "4 Pd at 2.84 Å, 4 Pt at 2.88 Å and 4 Au at 2.91 Å [cuboctahedron]", "Zn": "4 Pd at 2.60 Å, 4 Pt at 2.60 Å and 4 Zn at 2.91 Å [distorted cuboctahedron]"}, "shortest_distances_of_other_pairs_Å": {"Pd–Pt": 3.19, "Au–Zn": 3.56}, "lowest_mixture_of_other_formulas": [{"formula": "Pd2AuZn", "space_group": "P4/mmm", "share_of_atoms": 0.385, "formation_energy_eV_per_atom": -0.401, "structure_is_from": "Alexandria"}, {"formula": "Pd3Au8", "space_group": "C2/m", "share_of_atoms": 0.211, "formation_energy_eV_per_atom": -0.099, "structure_is_from": "Alexandria"}, {"formula": "PtZn", "space_group": "P4/mmm", "share_of_atoms": 0.211, "formation_energy_eV_per_atom": -0.632, "structure_is_from": "the Materials Project"}, {"formula": "Pt3Zn", "space_group": "Pm-3m", "share_of_atoms": 0.192, "formation_energy_eV_per_atom": -0.364, "structure_is_from": "the Materials Project"}], "energy_above_that_mixture_meV_per_atom": 25}, "structure": {"cell": {"a": 2.906, "c": 7.169}, "sites": [["Pd", "1a", 0, 0, 0], ["Pt", "1a", 0, 0, 0.4456], ["Au", "1b", 0.5, 0.5, 0.7263], ["Zn", "1b", 0.5, 0.5, 0.2223]], "relaxed_in": "r²SCAN", "before_relaxation": {"source": "a calculated one from the Alexandria database", "space_group": "P4mm", "cell": {"a": 2.92, "c": 7.326}, "sites": [["Pd", "1a", 0, 0, 0], ["Pt", "1a", 0, 0, 0.4493], ["Au", "1b", 0.5, 0.5, 0.7278], ["Zn", "1b", 0.5, 0.5, 0.2233]]}}, "notes_on_the_results": {"notes": ["No lower state came from starting with parallel spins."]}, "run_times": {"relaxation_and_ground_state": ["The learned potential PET-MAD, first guess at the structure, which DFT may not use (4 atoms): 10 s on 4 vCPUs (Intel Xeon).", "Our DFT code, r²SCAN single point, 4 runs (4 atoms): from 8 s (576 k-points, light settings) to 12 s (576 k-points, spin-polarised, light settings) on 4 vCPUs (AMD EPYC), summing to 42 s.", "Our DFT code, r²SCAN relaxation (4 atoms, 588 k-points, 7 steps): 20 s on 4 vCPUs (AMD EPYC).", "Our DFT code, r²SCAN relaxation (4 atoms, 3,468 k-points, 4 steps): 15 s on 16 vCPUs (AMD EPYC).", "Our DFT code, r²SCAN single point with band energies (4 atoms, 726 k-points, bands at 329 k-points): 16 s on 4 vCPUs (Intel Xeon).", "Our DFT code, r²SCAN single point with density of states (4 atoms, 2,250 k-points): 23 s on 4 vCPUs (AMD EPYC).", "Our DFT code, r²SCAN+SOC single point with density of states (4 atoms, 2,250 k-points): 16 s on 16 vCPUs (AMD EPYC).", "Together these used 16 vCPU-minutes."]}}